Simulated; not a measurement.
{"formula": "Pb2MnTeO6", "space_group": "Fm-3m", "property": "band gap", "method": {"name": "HSE06, without phonons or spin–orbit coupling, but for the values that name the coupling", "program": "dft", "known_error": "In our tests on 44 magnetic insulators of 3d metals, HSE06 missed the measured gap, mostly an edge of absorption, by 0.7 eV on average, and was usually too wide."}, "notes": ["Whether the gap is direct is judged in the zone of the magnetic cell, which is twice as large as the crystal's primitive cell and folds its bands.", "That is with the moments along c, and is only an estimate, since a magnet's band edges may be other states in the two methods.", "The remaining notes are on the crystal's structure and ground state.", "r²SCAN+U can choose the wrong magnetic order, or give one to a crystal that really has none."], "values": {"band_gap_eV": 2.42, "gap_type": "direct", "least_direct_gap_eV": 2.42, "band_gap_with_spin_orbit_eV": 2.21, "sizes_of_the_largest_moments_within_atomic_spheres_μB": {"Mn": 4.18}}, "structure": {"cell": {"a": 8.099}, "sites": [["Pb", "8c", 0.25, 0.25, 0.25], ["Mn", "4a", 0, 0, 0], ["Te", "4b", 0.5, 0.5, 0.5], ["O", "24e", 0.262, 0, 0]], "relaxed_in": "r²SCAN+U (U = 1.7 eV on Mn)", "starting_structure": "a calculated one from the Open Quantum Materials Database"}, "ground_state": {"method": "r²SCAN+U", "program": "dft", "energy_above_hull_meV_per_atom": 27, "band_gap_eV": 1.64, "band_gap_with_spin_orbit_eV": 1.42, "magnetic_order": "antiferromagnetic"}, "notes_on_the_results": {"notes": ["The gap with spin–orbit coupling is HSE06's, less the 0.21 eV that the coupling takes from the gap in r²SCAN+U on this structure."]}, "run_times": {"this_property": ["HSE06 single point with band energies (20 atoms, 32 k-points, bands at 1 k-point, spin-polarised): 33 s on 16 vCPUs (AMD EPYC)."]}}